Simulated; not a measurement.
{"formula": "Mn3Ni20P6", "space_group": "Fm-3m", "property": "magnetic moments under pressure", "method": {"name": "r²SCAN, from cells of slightly less and more volume with the shape and atoms relaxed, at 0 K", "program": "dft", "known_error": "In our tests of r²SCAN on three strongly magnetic metals, the net moment's fall with pressure was within 12% of the measured one in two of them, but three times too small in YFe₂, and in 29 crystals whose d ln m/d ln V was 1 or more, another meta-GGA found no magnetic order in half, and typically differed by a factor of two in the rest."}, "notes": ["The remaining notes are on the crystal's structure and ground state.", "r²SCAN can give a metal moments that are too large, or that the real one lacks, and can choose the wrong order."], "structure": {"cell": {"a": 10.956}, "sites": [["Mn", "4a", 0, 0, 0], ["Mn", "8c", 0.25, 0.25, 0.25], ["Ni", "32f", 0.3828, 0.3828, 0.3828], ["Ni", "48h", 0, 0.1745, 0.1745], ["P", "24e", 0.2644, 0, 0]], "relaxed_in": "r²SCAN", "starting_structure": "a calculated one from the Materials Project"}, "values": {"log_moment_slope_with_log_volume": 0.18, "hydrostatic_bulk_modulus_GPa": 199}, "ground_state": {"method": "r²SCAN", "program": "dft", "energy_above_hull_meV_per_atom": 0, "magnetic_order": "ferromagnetic"}, "notes_on_the_results": {"notes": ["With 2% less and more volume (steps of 0.02 in ln V), and the shape and atoms relaxed, in the same magnetic order, the pressure changes by +4.17 and −3.78 GPa, which is a bulk modulus of 199 GPa.", "The integral of the spin density's size, which is 0.56 μB per atom, changes by −0.37% when squeezed and by +0.36% when stretched, so d ln m/d ln V is 0.18. The net moment changes by −0.047 and +0.047 μB per formula unit."]}, "run_times": {"this_property": ["r²SCAN relaxation in a fixed cell, 3 runs (29 atoms, 7×7×7 k-mesh, spin-polarised): from 25 s (1 step) to 60 s (3 steps) on 16 vCPUs (AMD EPYC), summing to 2.2 min."]}}